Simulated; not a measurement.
{"formula": "YAgZn10", "space_group": "Pmmm", "property": "plasma frequency and Fermi velocity", "method": {"name": "r²SCAN", "program": "The DFT code and BoltzTraP2 26.3.1", "known_error": "In our tests on 28 metals, its plasma frequencies missed the measured ones by 13% in the median and were mostly too high, most of all in the magnets Fe and FeSn, at 1.7 and 2.6 times the measured."}, "notes": ["BoltzTraP2 interpolated the bands from 1215 irreducible k-points. The sums over the Fermi surface are at 300 K, without spin–orbit coupling. The plasma frequency is Drude's, unscreened. All electrons are taken to have one mean free path λ, which isn't calculated. Correlations that make electrons heavier are left out."], "structure": {"cell": {"a": 4.224, "b": 5.064, "c": 9.069}, "sites": [["Y", "1a", 0, 0, 0], ["Ag", "1g", 0, 0.5, 0.5], ["Zn", "1d", 0.5, 0, 0.5], ["Zn", "1f", 0.5, 0.5, 0], ["Zn", "2q", 0, 0, 0.3455], ["Zn", "2r", 0, 0.5, 0.1976], ["Zn", "4v", 0.5, 0.2419, 0.24]], "relaxed_in": "r²SCAN", "starting_structure": "a calculated one from the Alexandria database"}, "values": {"plasma_frequency_eV": 5.27, "rms_fermi_velocity_1e5_m_per_s": 7.78, "resistivity_times_mean_free_path_1e-16_ohm_m2": 15.0, "lowest_plasma_frequency_eV": 4.46, "highest_plasma_frequency_eV": 6.46, "resistivity_times_mean_free_path_along_best_axis_1e-16_ohm_m2": 11.2, "resistivity_times_mean_free_path_along_worst_axis_1e-16_ohm_m2": 18.8}, "ground_state": {"method": "r²SCAN", "program": "dft", "energy_above_hull_meV_per_atom": 92, "magnetic_order": "none"}, "notes_on_the_results": {"notes": ["The plasma frequency is 6.46 eV along a, 4.64 along b and 4.46 along c, with a root mean square of 5.27. On their own k-mesh, these sums have 0.28 states per eV and atom at the Fermi level.", "The resistivity times λ is 11.2 × 10⁻¹⁶ Ω m² along a, 17.3 along b and 18.8 along c, with a harmonic mean of 15.0."]}, "run_times": {"this_property": ["r²SCAN single point with band energies, 7 runs (12 atoms, 252 k-points): from 6 s (bands at 80 k-points) to 75 s (bands at 1,215 k-points) on 16 vCPUs, summing to 3.2 min.", "BoltzTraP2, band interpolation and Boltzmann transport, 4 runs (12 atoms, 7 bands): from 12 s (80 irreducible k-points) to 17 s (1,215 irreducible k-points) on 4 vCPUs (AMD EPYC), summing to 54 s.", "Together these used 56 vCPU-minutes."]}}